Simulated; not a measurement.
{"formula": "Mg5In2Al", "space_group": "I4/mmm", "property": "optical response and colour of a metal", "method": {"name": "r²SCAN", "program": "dft", "known_error": "In our tests on 21 metals, its reflectance near 633 nm missed the measured one by 4 percentage points in the median, but by 19 to 28 in copper, TiN and AuAl₂, and in an earlier test by 38 in VN."}, "notes": ["The spectrum is that of independent particles, without local fields or spin–orbit coupling. The free electrons' damping isn't calculated, but taken as 0.1 eV. The transitions between bands are smeared by 0.1 eV, and their lifetimes, which would smooth peaks and dips, are left out.", "A reflectance is a flat surface's at normal incidence, and the colour is that of its mirror reflection in daylight. They and ε are means over polarisations. The film is free-standing and has that mean ε, and the sunlight is AM1.5G. The sphere is far smaller than the wavelength, and a value for a range is a mean over photon energy.", "The lowest plasmon is taken as the first energy at which ε₁ rises through zero with an ε₂ under 2, or under 5 if that zero is sharp. The strongest peak of energy loss can lie far higher. Over 8 eV ε₁ often grazes zero, so the plasmon can be many eV wide, and another zero could have counted. Its energy hasn't been tested against measurement."], "values": {"unscreened_plasma_energy_of_free_electrons_eV": 7.74, "least_unscreened_plasma_energy_over_polarisations_eV": 7.27, "polarisation_of_plasmon_and_onset": "none, as they are those of the mean ε", "lowest_plasmon_eV": 11.77, "interband_onset_eV": null, "reflectance_percent": {"450 nm": 86, "550 nm": 87, "633 nm": 86, "650 nm": 86}, "permittivity_at_633_nm": {"ε1": -36, "ε2": 21}, "interband_ε2": {"0.5 eV": 111, "0.75 eV": 64, "1 eV": 33, "1.25 eV": 47, "1.5 eV": 46, "2 eV": 19, "3 eV": 5.8, "5 eV": 1.1}, "plasmonic_quality_−ε1/ε2_at_633_nm": 1.8, "colour_CIELAB": {"L*": 95, "a*": -1, "b*": 1, "C*": 1}, "sunlight_absorbed_by_an_opaque_piece_percent": 15, "daylight_through_a_10_nm_film_percent": 15, "width_of_hyperbolic_range_eV": 0.0, "absorption_of_a_small_sphere_in_water_um2_per_um3": {"400 to 700 nm": 5.5, "700 to 1350 nm": 1.8}, "mean_interband_ε2_from_800_to_2500_nm": 55}, "structure": {"cell": {"a": 4.471, "c": 17.389}, "sites": [["Mg", "2a", 0, 0, 0], ["Mg", "8g", 0, 0.5, 0.1209], ["In", "4e", 0, 0, 0.2483], ["Al", "2b", 0, 0, 0.5]], "relaxed_in": "r²SCAN", "starting_structure": "a calculated one from the Alexandria database"}, "ground_state": {"method": "r²SCAN", "program": "dft", "energy_above_hull_meV_per_atom": 47, "magnetic_order": "none"}, "notes_on_the_results": {"notes": ["The free electrons' plasma energy is 7.74 eV (8.0 across c and 7.3 along c). With the transitions between bands, the lowest plasmon lies at 11.77 eV, where the mean ε₁ rises through zero and ε₂, with the free electrons' part, is 0.07.", "Up to 8 eV, the mean ε₂ of the transitions between bands has a local peak of 57 at 1.4 eV. It is already over 1 at 0.3 eV, the lowest energy that is looked at, so no onset is given. A clear window, in which it stays under 1 just above the plasmon, is looked for only where the plasmon lies under 5 eV.", "At 633 nm, depending on the polarisation, it reflects 87% across c and 83% along c, a contrast of 4 points.", "The absorption of a small sphere of it in water has no strong, clear peak between 0.5 and 5 eV, but rises to 137 μm² per μm³ by 5 eV. The sphere's plasmon needs ε₁ near −3.5 and a small ε₂."]}, "run_times": {"this_property": ["r²SCAN single point with independent-particle optics (8 atoms, 400 k-points, 200-point k-mesh for the optics, 92 bands, k·p interpolation between the k-points): 63 s on 4 vCPUs (AMD EPYC)."]}}